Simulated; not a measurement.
{"formula": "Zr5Sn", "space_group": "P-62m", "property": "relaxed structure and formation energy", "method": {"name": "r²SCAN", "program": "dft", "known_error": "On alloys and other crystals with few anions or none in our tests, it missed measured formation enthalpies by 0.05 eV per atom and volumes by 1.5% on average. Its competing phases and elements may have used any of our builds. Put on one zero, their energies agreed within 0.13 meV per atom in nine of ten, but about one magnetic run in fifty ended in another state."}, "notes": ["A learned potential took the relaxation's first steps, and DFT finished it. No distortion of lower symmetry was looked for, except any that an order of spins or orbitals brings, so the crystal may be unstable against one.", "The values with spin–orbit coupling rest on a further run, with no atom moved. All the others leave it out.", "The hull is built from a list of measured and predicted phases of these elements, in the same method. Most of those were relaxed by a learned potential and then loosely by DFT, which in a few left the potential's cell as it was.", "In our tests the cohesive energies of 22 transition metals missed by 0.4 eV per atom on average, and a compound carries its elements' errors in proportion.", "The states at the Fermi level are averaged over about 0.1 eV.", "A label such as Zr1 counts that element's sites, in the structure's order.", "The formation energy is relative to ω-Zr (lower in r²SCAN than its usual form) and grey Sn.", "The relaxed crystal is itself among the listed phases, one from the Materials Project.", "r²SCAN puts grey tin, the reference for Sn, about 0.1 eV per atom too far below white tin, the metal (against the real difference in Mehl et al., arXiv:2010.07168). So a metal's formation energy can be about 0.1 eV too high for each Sn atom, as our fit to measured intermetallics also finds, with a wide scatter. That changes its energy above the hull only where elemental Sn is a competing phase."], "structure": {"cell": {"a": 5.561, "c": 5.135}, "sites": [["Zr", "2c", "1/3", "2/3", 0], ["Zr", "3g", 0.319, 0, 0.5], ["Sn", "1a", 0, 0, 0]], "relaxed_in": "r²SCAN", "before_relaxation": {"source": "a calculated one from the Alexandria database", "space_group": "P-62m", "cell": {"a": 5.55, "c": 5.158}, "sites": [["Zr", "2c", "1/3", "2/3", 0], ["Zr", "3g", 0.3227, 0, 0.5], ["Sn", "1a", 0, 0, 0]]}}, "values": {"formation_energy_eV_per_atom": -0.197, "energy_above_hull_meV_per_atom": 84, "cohesive_energy_eV_per_atom": 5.48, "band_gap_eV": 0.0, "states_at_fermi_level_per_eV_per_atom": 1.1, "unenhanced_sommerfeld_coefficient_mJ_per_K2_per_mol_of_atoms": 2.58, "density_g_per_cm3": 6.94, "volume_Å3_per_atom": 22.92, "magnetic_order": "none", "formation_energy_with_spin_orbit_eV_per_atom": -0.197, "band_gap_with_spin_orbit_eV": 0.0, "states_at_fermi_level_with_spin_orbit_per_eV_per_atom": 1.1, "dimensions_of_bonding": 3, "is_polar": false, "nearest_neighbours_Å": {"Zr–Zr": 3.07, "Zr–Sn": 3.12}, "neighbours": {"Zr1": "9 Zr (6 at 3.19 and 3 at 3.21 Å) and 3 Sn at 3.21 Å [anticuboctahedron]", "Zr2": "10 Zr (2 at 3.07, 4 at 3.19 and 4 at 3.28 Å) and 2 Sn at 3.12 Å [anticuboctahedron]", "Sn": "12 Zr (6 at 3.12 and 6 at 3.21 Å) [anticuboctahedron]"}, "lowest_mixture_of_other_formulas": [{"formula": "Zr", "share_of_atoms": 0.556}, {"formula": "Zr5Sn3", "space_group": "P6_3/mcm", "share_of_atoms": 0.444, "formation_energy_eV_per_atom": -0.633, "structure_is_from": "the Materials Project"}], "energy_above_that_mixture_meV_per_atom": 84}, "notes_on_the_results": {"notes": ["Another structure of this formula, one from Alexandria in space group Cmmm, lies 51 meV per atom below the crystal. That structure has a formation energy of −0.248 eV per atom and 22.7 Å³ per atom, and is listed with 6 atoms in its primitive cell. On its own mesh of k-points, that structure's gap is zero in r²SCAN.", "No lower state came from starting with parallel or opposed spins."]}, "run_times": {"relaxation_and_ground_state": ["The learned potential PET-MAD, first guess at the structure, which DFT may not use (6 atoms): 12 s on 4 vCPUs (AMD EPYC).", "r²SCAN single point, 16 runs: from 4 s (6 atoms, 7×7×7 k-mesh, light settings) to 53 s (6 atoms, 7×7×7 k-mesh, spin-polarised, light settings) on 4 vCPUs, summing to 4.7 min.", "r²SCAN single point, 2 runs (12 atoms, 168 k-points, spin-polarised, light settings): 14 to 20 s each on 16 vCPUs.", "r²SCAN relaxation (6 atoms, 392 k-points, 5 steps): 11 s on 4 vCPUs (AMD EPYC).", "r²SCAN single point with band energies (6 atoms, 392 k-points, bands at 147 k-points): 41 s on 4 vCPUs (AMD EPYC).", "r²SCAN single point with density of states (6 atoms, 162 k-points, 1,296-point k-mesh for the density of states): 10 s on 4 vCPUs (AMD EPYC).", "r²SCAN+SOC single point with density of states (6 atoms, 162 k-points, 1,296-point k-mesh for the density of states): 17 s on 16 vCPUs (Intel Xeon).", "Together these used 37 vCPU-minutes."]}}